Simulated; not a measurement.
{"formula": "Hf2Ni2Ga", "space_group": "Cmmm", "property": "optical response and colour of a metal", "method": {"name": "r²SCAN", "program": "dft", "known_error": "In our tests on 21 metals, its reflectance near 633 nm missed the measured one by 4 percentage points in the median, but by 19 to 28 in copper, TiN and AuAl₂, and in an earlier test by 38 in VN."}, "notes": ["The spectrum is that of independent particles, without local fields or spin–orbit coupling. The free electrons' damping isn't calculated, but taken as 0.1 eV. The transitions between bands are smeared by 0.1 eV, and their lifetimes, which would smooth peaks and dips, are left out.", "A reflectance is a flat surface's at normal incidence, and the colour is that of its mirror reflection in daylight. They and ε are means over polarisations. The film is free-standing and has that mean ε, and the sunlight is AM1.5G. The sphere is far smaller than the wavelength, and a value for a range is a mean over photon energy. The dip is the lowest clear local minimum from 390 to 750 nm, and its place is only rough.", "The lowest plasmon is taken as the first energy at which ε₁ rises through zero with an ε₂ under 2, or under 5 if that zero is sharp. The strongest peak of energy loss can lie far higher. Over 8 eV ε₁ often grazes zero, so the plasmon can be many eV wide, and another zero could have counted. Its energy hasn't been tested against measurement."], "caution": "The crystal's structure or ground state is in some doubt; see the notes after the results.", "values": {"unscreened_plasma_energy_of_free_electrons_eV": 4.71, "least_unscreened_plasma_energy_over_polarisations_eV": 3.21, "polarisation_of_plasmon_and_onset": "along c", "lowest_plasmon_eV": 15.57, "interband_onset_eV": null, "reflectance_percent": {"450 nm": 46, "550 nm": 50, "633 nm": 53, "650 nm": 53}, "permittivity_at_633_nm": {"ε1": 0.62, "ε2": 15}, "dip_in_reflectance": {"wavelength_nm": 460, "reflectance_percent": 45}, "interband_ε2": {"0.5 eV": 64, "0.75 eV": 45, "1 eV": 32, "1.25 eV": 28, "1.5 eV": 19, "2 eV": 15, "3 eV": 16, "5 eV": 11}, "colour_CIELAB": {"L*": 76, "a*": 3, "b*": 3, "C*": 4}, "sunlight_absorbed_by_an_opaque_piece_percent": 41, "daylight_through_a_10_nm_film_percent": 29, "width_of_hyperbolic_range_eV": 0.0, "absorption_of_a_small_sphere_in_water_um2_per_um3": {"400 to 700 nm": 15, "700 to 1350 nm": 5.1}, "mean_interband_ε2_from_800_to_2500_nm": 36}, "structure": {"cell": {"a": 3.888, "b": 12.696, "c": 3.224}, "sites": [["Hf", "4i", 0, 0.1362, 0], ["Ni", "4j", 0, 0.3086, 0.5], ["Ga", "2c", 0.5, 0, 0.5]], "relaxed_in": "r²SCAN", "starting_structure": "a calculated one from the Alexandria database"}, "ground_state": {"method": "r²SCAN", "program": "dft", "energy_above_hull_meV_per_atom": 65, "magnetic_order": "none"}, "notes_on_the_results": {"notes": ["The free electrons' plasma energy is 4.71 eV (4.5 along a, 3.2 along b and 6.0 along c). The plasmon is given for light polarised along c, where the crystal conducts best. That polarisation's ε₁ first rises through zero at 2.40 eV, but with an ε₂ of 9.2 that is too damped to count as a plasmon. The lowest zero that is sharp, or has little loss, is the plasmon at 15.57 eV.", "For light polarised along c, the ε₂ of the transitions between bands is already over 1 at 0.3 eV, the lowest energy that is looked at, so no onset is given. A clear window, in which it stays under 1 just above the plasmon, is looked for only where the plasmon lies under 5 eV.", "At 633 nm, by axis, ε is 3.3 + 15i along a, 7.8 + 18i along b and −9.2 + 11i along c. Depending on the polarisation, it reflects 46% along a, 47% along b and 66% along c, a contrast of 19 points by the unrounded values.", "The absorption of a small sphere of it in water has no strong, clear peak between 0.5 and 5 eV, but rises to 52 μm² per μm³ by 5 eV. The sphere's plasmon needs ε₁ near −3.5 and a small ε₂.", "From 0.73 eV to 2.40 eV, ε₁ is negative for one polarisation and positive for another, and that is the widest of several such stretches. But to count as hyperbolic it has to be larger in size than ε₂ in both, and no such range is 0.05 eV wide. Within that stretch it comes nearest at 1.01 eV, where ε is −22 + 36i along a, 13 + 23i along b and −33 + 42i along c.", "The remaining notes are on the crystal's structure and ground state.", "Another structure of this formula, one built by analogy with a form of Hf₂Ni₂In, in space group P4/mbm, lies 32 meV per atom below the crystal."]}, "run_times": {"this_property": ["r²SCAN single point with independent-particle optics (5 atoms, 792 k-points, 396-point k-mesh for the optics, 98 bands, k·p interpolation between the k-points): 75 s on 4 vCPUs (Intel Xeon)."]}}